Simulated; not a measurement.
{"formula": "CsNiCl3", "space_group": "P6_3/mmc", "property": "Bader charges", "method": {"name": "r²SCAN+U+rVV10 (U = 2.4 eV on Ni), with Bader's analysis of the density", "program": "our DFT code", "known_error": "In our tests on over 100 crystals, our DFT code's and VASP's mean charges of an element differed by 0.01 e in the median, and by about 0.3 e at most, in perchlorates, where our DFT code's match a calculation with all the electrons."}, "notes": ["A Bader charge is not an oxidation state: in a salt it's usually smaller, and in an alloy it also counts how the atoms share the space.", "Our own script averages the atoms' charges, and gives any maximum of the density on a bond between two like atoms of a non-metal or metalloid to those atoms.", "The remaining notes are on the crystal's structure and ground state.", "In our tests on five chlorides and bromides, the gap in r²SCAN with a U was up to 1.5 eV too narrow.", "r²SCAN+U+rVV10 can choose the wrong magnetic order, or give one to a crystal that really has none."], "values": {"mean_charges_e": {"Cs": 0.88, "Ni": 1.16, "Cl": -0.68}, "mean_basin_volumes_Å3": {"Cs": 35.6, "Ni": 9.9, "Cl": 28.0}}, "structure": {"cell": {"a": 7.114, "c": 5.914}, "sites": [["Cs", "2c", "1/3", "2/3", 0.25], ["Ni", "2a", 0, 0, 0], ["Cl", "6h", 0.845, 0.69, 0.25]], "relaxed_in": "r²SCAN+U+rVV10 (U = 2.4 eV on Ni)", "starting_structure": "a measured one from the Crystallography Open Database"}, "ground_state": {"method": "r²SCAN+U+rVV10", "program": "our DFT code", "energy_above_hull_meV_per_atom": 0, "magnetic_order": "antiferromagnetic"}, "run_times": {"this_property": ["Our DFT code, r²SCAN+U+rVV10 single point with Bader charges (20 atoms, 126 k-points, spin-polarised): 38 s on 16 vCPUs (AMD EPYC)."]}}